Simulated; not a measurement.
{"formula": "Rh2AgSi", "space_group": "P4/mmm", "property": "Bader charges", "method": {"name": "r²SCAN, with Bader's analysis of the density", "program": "our DFT code", "known_error": "In our tests on over 100 crystals, our DFT code's and VASP's mean charges of an element differed by 0.01 e in the median, and by about 0.3 e at most, in perchlorates, where our DFT code's match a calculation with all the electrons."}, "notes": ["A Bader charge is not an oxidation state: in a salt it's usually smaller, and in an alloy it also counts how the atoms share the space.", "Our own script averages the atoms' charges, and gives any maximum of the density on a bond between two like atoms of a non-metal or metalloid to those atoms.", "Electrons between the atoms, as in an electride, count as an atom's unless the density has a maximum there."], "structure": {"cell": {"a": 2.868, "c": 6.839}, "sites": [["Rh", "2g", 0, 0, 0.2983], ["Ag", "1c", 0.5, 0.5, 0], ["Si", "1d", 0.5, 0.5, 0.5]], "relaxed_in": "r²SCAN", "starting_structure": "a calculated one from the Alexandria database"}, "values": {"mean_charges_e": {"Rh": -0.6, "Ag": 0.03, "Si": 1.18}, "mean_basin_volumes_Å3": {"Rh": 15.8, "Ag": 16.1, "Si": 8.5}}, "ground_state": {"method": "r²SCAN", "program": "our DFT code", "energy_above_hull_meV_per_atom": 80, "magnetic_order": "none"}, "run_times": {"this_property": ["Our DFT code, r²SCAN single point with Bader charges (4 atoms, 3,584 k-points): 24 s on 4 vCPUs (Intel Xeon)."]}}